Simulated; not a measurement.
{"formula": "SrTiO3", "space_group": "Pm-3m", "property": "relaxed structure and ground state", "method": {"name": "PBE+D3", "program": "dft", "in_general": "The crystal is relaxed with density functional theory in a plane-wave PAW code, using PBE+D3, with spin. That is PBE, a GGA functional, with the D3(BJ) correction for dispersion forces. DFT starts from a learned potential's guess (PET-MAD or PET-OMat) where that lies near the starting structure, and from the starting structure too where the guess goes far. A few collinear magnetic orders are tried wherever a moment survives, and the relaxation keeps the starting symmetry unless such an order lowers it. All this is at 0 K, for perfectly ordered crystals, without zero-point energy, spin–orbit coupling or a Hubbard U."}, "values": {"volume_Å3_per_atom": 11.95, "density_g_per_cm3": 5.1, "formation_energy_eV_per_atom": -3.231, "band_gap_eV": 1.88, "least_direct_gap_eV": 2.23, "magnetic_order": "none"}, "structure": {"cell": {"a": 3.91}, "sites": [["Sr", "1a", 0, 0, 0], ["Ti", "1b", 0.5, 0.5, 0.5], ["O", "3c", 0, 0.5, 0.5]], "relaxed_in": "PBE+D3", "starting_structure": "a measured one from the Crystallography Open Database", "before_relaxation": {"space_group": "Pm-3m", "cell": {"a": 3.905}, "sites": [["Sr", "1a", 0, 0, 0], ["Ti", "1b", 0.5, 0.5, 0.5], ["O", "3c", 0, 0.5, 0.5]]}}, "measured": ["Measured at an unlisted temperature: a = 3.905 Å (Longo et al., Physical Chemistry Chemical Physics, 2010; COD 7212245). The relaxed volume is 0.4% larger."], "notes_on_the_results": {"notes": ["Relaxed SrTiO₃: space group Pm-3m, 5 atoms in the primitive cell, 11.95 Å³ per atom, 5.10 g/cm³", "Neighbours: Sr has 12 O at 2.76 Å [SrO₁₂ cuboctahedron]. Ti has 6 O at 1.95 Å [TiO₆ octahedron]. O has 2 Ti at 1.95 Å (180° apart) and 4 Sr at 2.76 Å. The shortest Sr–Ti distance is 3.39 Å, Sr–Sr 3.91 Å and Ti–Ti 3.91 Å.", "Formation energy: −3.231 eV per atom, from fcc Sr (space group Fm-3m), ω-Ti (space group P6/mmm; PBE+D3 puts this form 15 meV per atom lower than hcp Ti) and O₂ molecules.", "Magnetism: no moments survive from a start with parallel spins.", "Band gap (PBE+D3): 1.88 eV, indirect, from R to Γ. The least direct gap is 2.23 eV, at Γ."]}, "run_times": {"this_calculation": ["PBE+D3 single point, 2 runs (5 atoms): 2 s (686 k-points) and 3 s (128 k-points, spin-polarised) on 4 vCPUs (Intel Xeon).", "PBE+D3 relaxation (5 atoms, 128 k-points, 4 steps): 6 s on 4 vCPUs (Intel Xeon).", "PBE+D3 single point with band energies, 2 runs (5 atoms, 128 k-points): 2 s (bands at 44 k-points) and 3 s (bands at 4 k-points) on 4 vCPUs (Intel Xeon).", "s-dftd3, D3 dispersion energies at several volumes (5 atoms): 1 s on 4 vCPUs (AMD EPYC).", "Together these used 68 vCPU-seconds."]}}